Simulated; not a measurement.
{"property": "capture of carriers at a defect's level", "host": "β-Si₃N₄", "formula": "Si3N4", "space_group": "P6_3/m", "defect": "P on a site of Si next to a vacancy of Si", "symbol": "P_Si–v_Si", "level": "(-2/-3)", "method": "Every value is calculated by DFT, and not measured, in our plane-wave PAW DFT code. Each is under its method's name: the screened hybrid HSE06; DD-r²SCAN, which is r²SCAN with a share of 1/ε∞ = 0.248 of unscreened exact exchange; the middle-range hybrid HISS; or plain r²SCAN, whose gap is too narrow. The cell has 168 sites, on r²SCAN's lattice, with one mean-value k-point and smooth cutoffs centred on 480 eV (HSE06 and HISS) and 510 eV (DD-r²SCAN and r²SCAN). Each charge's start came from a search of many sites, shapes and spins in r²SCAN and HSE06, on an earlier build. HSE06 relaxed those starts. To find two states that a downhill path joins, one charge's structure is then given the other charge and relaxed. Each method relaxed both states at those spins, and followed each along the line through the minima, with closed shells kept unpolarised. Lower electronic states were searched for at both minima's structures, and not at the other points. The points take a looser SCF tolerance than the default, which moved a test's energy by under 0.2 meV. Where the carrier leaves its orbital on the defect, the difference of the two curves is extended as a straight line. Levels have Kumagai and Oba's correction (Phys. Rev. B 89, 195205), and count from that method's own band edges. The ions beyond the cell are added, as a second vibration that a point charge displaces, to the relaxation energies, Huang–Rhys factors, light, barriers and cross-sections. Cross-sections follow Alkauskas, Yan and Van de Walle (Phys. Rev. B 90, 075202), on each method's anharmonic curves. All take HSE06's electron–phonon coupling with the bands within 26 meV of the edge, uncorrected for the cell's charge, and a point charge's Sommerfeld factor at HSE06's harmonic mean mass. That analysis is by our own code. There is no spin–orbit coupling, dispersion term, vibrational entropy or narrowing of the gap by vibrations.", "lab_check": {"result": "This kind missed most of the marks that were set before it was compared with measurements. Only its levels passed. The figures are HSE06's, mostly for Si, Ge and GaN, and no gate oxide or silicon nitride was checked.", "levels": "Passed in HSE06 and DD-r²SCAN, and missed in the other two. 55 of 57 were found, and missed by 0.13 eV on average (10% of the gap), and by up to 0.67. DD-r²SCAN's missed by 0.13, HISS's by 0.18 and r²SCAN's by 0.28. Differences within a host missed by 0.14 eV, which is 90% of their mean size, though those over 0.2 eV had the right sign in 93% of pairs. The only three in oxides (Ga₂O₃ and ZnO) were all about 0.4 eV too shallow (34 to 71% of their depth). HSE06's gaps of GaN and AlN are 8% too narrow, and the other hybrids' 5 to 16% too wide. Oxides' gaps may be further off.", "relaxation_energies": "Missed. 20 were too large by 0.17 eV on average (53% of the measured mean), as an offset and not a factor, and the other hybrids' were larger still. In GaN about 0.07 eV of that comes from how the measured ones are defined. Changes within a host were good to 28%, and those over 0.1 eV had the right sign in 96% of pairs. Ten phonon energies were 37% too low, largely as they leave out the ions beyond the cell.", "light": "Missed. All 16 energies were too low, by 0.45 eV on average (17%; DD-r²SCAN's missed by 12% and HISS's by 11%) and by up to 1.3 in ZnO, though changes over 0.2 eV within a host all had the right sign. Ten widths in GaN were within 11% on average, but their order was unreliable.", "cross_sections": "Missed badly. 30 of 44 got a value. The 16 that release under three times their relaxation energy were off by a median factor of 10, and by up to 10⁵. The other 14 were off by a median factor of about 6,000, and by up to 10¹⁰ or more, nearly all too low, as were all 7 at attractive centres.", "barriers": "Missed. The cross-sections' own had a value for only 11, which missed by 0.02 eV on average, or as much as their size. Of the 16 classical barriers on the curves, 8 were under 0.1 eV, and the rest were 0.12 to 2.3 eV. So a high barrier or a small cross-section here doesn't show that the real capture is slow."}, "known_error": "A random sample, of 69 levels of 25 defects, was repeated in HSE06 in a cell about twice as large, at one k-point. In gaps over 2 eV the levels moved by 0.3% of the gap on average, the relaxation energies by 1.5% of their mean and the barriers by 5% of theirs. In narrower gaps those were 1.3%, 7% and 27%, the last mostly in a few cases. Cross-sections typically moved under twofold, but at worst by over 10⁵ (in Ge). By the later, fuller set of those repeats, about one in nine distances between the minima, and one in seven Huang–Rhys factors, moved by 10% or more. Searching 26 crossings in all coordinates changed their barriers by about 20% of their mean, and lowered 5 by over 0.1 eV. In a small cell, VASP's HSE06 repeated 172 sums of the two relaxation energies to 0.3% of their mean in the wider gaps, and to 0.5% in the narrower. In one more it ended in another electronic state, and was 55% higher. A barrier that rests on an extended curve is rough. Searching 61 defects again, with three times the random moves, found a lower state at 7 of their 183 stable charges (4%).", "definitions": "Q is the mass-weighted distance along the straight line from the higher charge's minimum (x = 0) to the lower's (x = 1). A charge's relaxation energy is its energy at the other's structure above its own minimum. Its phonon energy is from the cell's curvature along Q about that minimum, and its Huang–Rhys factor counts the phonons in its relaxation. A barrier on the curves is the least classical energy at which the two states meet, with the carrier at its band's edge. Tunnelling or a crossing off the line can make a real activation energy far lower, and a repulsive centre's field adds to it. Marcus's is (released − λ)²/4λ, for the mean relaxation energy λ, where the two are within twofold. A capture is inverted if it releases more than the final charge's relaxation energy. Light's energies are vertical ones, between the level and that band's edge. They're given where they lie in the gap and both charges keep the carrier on the defect, and don't show that it glows. A width is at half height, for a Gaussian. It takes one vibration along the line for all those in the cell, and so is narrower than they would give wherever soft and stiff ones both take part. A cross-section is for direct capture by many phonons alone, into one final structure, and is the coefficient over √(3kT/m), with the density-of-states mass. It leaves out capture through excited or hydrogen-like states, other vibrations, Auger capture and light, so a real one can be far larger. The carrier is taken to be in its band, though many oxides trap holes by themselves. A host's atom between the sites, with an empty site beside it, has sometimes just swung aside by about 1 Å, with its bonds whole. A small v is a vacancy.", "notes_with_values_in_HSE06_unless_they_name_another_method": ["Some of these results are doubtful; see the notes after them."], "band_gap_eV": {"HSE06": 5.77, "DD-r²SCAN": 6.95, "HISS": 6.62, "r²SCAN": 4.99}, "level_above_valence_band_eV": {"HSE06": 2.18, "DD-r²SCAN": 2.81, "HISS": 2.73, "r²SCAN": 1.64}, "distance_between_the_minima_u½Å": {"HSE06": 1.3, "DD-r²SCAN": 1.27, "HISS": 1.27, "r²SCAN": 1.14}, "longest_move_of_an_atom_Å": {"HSE06": 0.19, "DD-r²SCAN": 0.18, "HISS": 0.18, "r²SCAN": 0.16}, "part_of_each_relaxation_energy_from_ions_beyond_the_cell_eV": 0.21, "states": [{"charge": -2, "net_spin_μB": 1, "structure_in_HSE06": "One P lies between the sites, with 4 N at 1.51 to 1.71 Å. A 4-fold site of Si is empty, 2.12 Å from the P. A 4-fold site of Si is empty, 1.10 Å from the P. The two empty sites are 3.00 Å apart.", "relaxation_energy_eV": {"HSE06": 0.73, "DD-r²SCAN": 0.94, "HISS": 1.01, "r²SCAN": 0.43}, "phonon_energy_meV": {"HSE06": 59, "DD-r²SCAN": 64, "HISS": 66, "r²SCAN": 52}, "Huang_Rhys_factor": {"HSE06": 11.0, "DD-r²SCAN": 13.0, "HISS": 14.0, "r²SCAN": 6.0}}, {"charge": -3, "net_spin_μB": 0, "structure_in_HSE06": "One P lies between the sites, with 4 N at 1.50 to 1.72 Å. A 4-fold site of Si is empty, 2.13 Å from the P. A 4-fold site of Si is empty, 1.09 Å from the P. The two empty sites are 3.00 Å apart.", "relaxation_energy_eV": {"HSE06": 0.98, "DD-r²SCAN": 1.05, "HISS": 1.08, "r²SCAN": 0.8}, "phonon_energy_meV": {"HSE06": 61, "DD-r²SCAN": 66, "HISS": 67, "r²SCAN": 62}, "Huang_Rhys_factor": {"HSE06": 14.0, "DD-r²SCAN": 14.0, "HISS": 15.0, "r²SCAN": 11.0}}], "electron_capture": {"reaction": "P_Si–v_Si(-2) + e⁻ → P_Si–v_Si(-3)", "centre": "repulsive", "energy_released_eV": {"HSE06": 3.59, "DD-r²SCAN": 4.14, "HISS": 3.89, "r²SCAN": 3.35}, "Marcus's_barrier_eV": {"HSE06": 2.18, "DD-r²SCAN": 2.5, "HISS": 1.94, "r²SCAN": "over 2.5"}, "emitted_light_eV": {"HSE06": 2.61, "DD-r²SCAN": 3.1, "HISS": 2.82, "r²SCAN": 2.55}, "its_width_at_0_K_eV": {"HSE06": 0.65, "DD-r²SCAN": 0.68, "HISS": 0.69, "r²SCAN": 0.63}, "absorbed_light_that_frees_the_carrier_eV": {"HSE06": 4.33, "DD-r²SCAN": 5.08, "HISS": 4.9, "r²SCAN": 3.78}, "doubts_on_the_cross_section": "In HSE06 the capture releases over three times its relaxation energy, where one vibration gives far too little, and other routes usually take over. A point charge overstates the repulsion of so heavy or weakly screened a carrier.", "direct_multiphonon_cross_section_at_300_K_cm²": {"HSE06": "under 1e-24", "DD-r²SCAN": "under 1e-24", "HISS": "under 1e-24", "r²SCAN": "under 1e-24"}, "in_HSE06": {"coupling_eV_per_u½Å": 0.0068, "coupling_taken_at": "P_Si–v_Si(-2)", "Sommerfeld_factor_at_300_K": 1.1e-05}}, "hole_capture": {"reaction": "P_Si–v_Si(-3) + h⁺ → P_Si–v_Si(-2)", "centre": "attractive", "energy_released_eV": {"HSE06": 2.18, "DD-r²SCAN": 2.81, "HISS": 2.73, "r²SCAN": 1.64}, "barrier_rests_on_an_extended_curve_in": "HSE06, DD-r²SCAN, HISS and r²SCAN", "barrier_on_the_curves_eV": {"r²SCAN": "0.3 to 0.5, by where the extension begins"}, "Marcus's_barrier_eV": {"HSE06": 0.51, "DD-r²SCAN": 0.83, "HISS": 0.68, "r²SCAN": 0.42}, "emitted_light_eV": {"HSE06": 1.44, "DD-r²SCAN": 1.87, "HISS": 1.72, "r²SCAN": 1.2}, "its_width_at_0_K_eV": {"DD-r²SCAN": 0.57, "HISS": 0.63}, "absorbed_light_that_frees_the_carrier_eV": {"HSE06": 3.16, "DD-r²SCAN": 3.85, "HISS": 3.81, "r²SCAN": 2.44}, "doubts_on_the_cross_section": "An attractive centre often captures much faster through its hydrogen-like states.", "direct_multiphonon_cross_section_at_300_K_cm²": {"HSE06": 1.2e-16, "DD-r²SCAN": 2.7e-19, "HISS": 9.1e-18}, "its_range_among_the_hybrids_in_decades": 2.6, "in_HSE06": {"coupling_eV_per_u½Å": 0.075, "coupling_taken_at": "P_Si–v_Si(-2)", "Sommerfeld_factor_at_300_K": 62.0, "coefficient_at_300_K_cm³_per_s": 1.4e-09, "cross_section_cm²": {"150 K": 1.5e-16, "450 K": 1.9e-16}, "its_activation_energy_near_300_K_eV": 0.01}}, "agreement_between_methods": {"the_level_lies": {"in the gap's lower half": "HSE06, DD-r²SCAN, HISS and r²SCAN"}, "the_lower_barrier_on_the_curves_is": {"the hole's": "HSE06, DD-r²SCAN and HISS"}, "the_electron's_capture_is": {"inverted": "HSE06, DD-r²SCAN, HISS and r²SCAN"}, "the_hole's_capture_is": {"inverted": "HSE06, DD-r²SCAN, HISS and r²SCAN"}, "range_of_λ_among_the_hybrids_as_percent_of_its_mean": 19}, "atoms_in_HSE06": {"orbital_that_takes_the_carrier": "By Löwdin's projections at x = 0.5 and one k-point, which can make like atoms differ, it has 66% on N7 (mostly p) and 8% on N12 (mostly p), and 3% on the half of the atoms that is furthest from the defect.", "bonds_and_near_distances_that_change_most_Å_from_-2_to_-3": ["N7–Si1 1.686 → 1.609", "N7–Si2 1.692 → 1.617", "N5–N1 2.874 → 2.829", "N2–N1 2.754 → 2.716", "N6–N1 2.982 → 3.019", "Si2–N9 1.723 → 1.760", "Si1–N8 1.722 → 1.758", "Si2–N11 1.724 → 1.760", "Si1–N10 1.739 → 1.774"], "columns": "atom | place at x = 0, in Å from the defect's middle | move to x = 1, in Å | moments at x = 0 and 1, in μB | Bader charges likewise", "nearest_atoms": ["P1 | 0.51 0.07 0.01 | 0.00 0.01 -0.01 | 0.00 0.00 | 3.57 3.57", "N1 | -0.94 0.48 0.05 | 0.03 0.07 -0.05 | 0.03 0.00 | -2.22 -2.24", "N2 | 1.41 0.50 -1.39 | 0.01 0.00 -0.01 | 0.00 0.00 | -2.30 -2.31", "N3 | 0.68 -1.63 0.01 | 0.00 0.01 -0.01 | 0.00 0.00 | -2.31 -2.31", "N4 | 1.42 0.49 1.40 | 0.00 0.00 0.00 | 0.00 0.00 | -2.31 -2.31", "N5 | 0.50 2.97 0.00 | 0.03 0.02 0.00 | 0.00 0.00 | -2.31 -2.32", "N6 | -2.06 -1.76 -1.57 | -0.01 0.02 -0.03 | 0.02 0.00 | -2.30 -2.31", "N7 | -1.99 -1.91 1.64 | -0.08 0.17 -0.05 | 0.69 0.00 | -1.70 -2.31", "Si2 | -3.43 -2.77 1.43 | 0.09 0.04 0.04 | 0.04 0.00 | 3.19 3.18", "N8 | -0.96 0.48 2.90 | 0.00 0.00 0.02 | 0.01 0.00 | -2.39 -2.40", "N9 | -3.42 -3.71 -0.01 | 0.02 0.01 0.02 | 0.00 0.00 | -2.40 -2.40", "N10 | 0.46 -1.92 2.93 | -0.01 0.00 -0.01 | 0.01 0.00 | -2.39 -2.40", "N11 | -4.78 -1.70 1.44 | -0.01 -0.02 0.01 | 0.00 0.00 | -2.40 -2.40", "N12 | -3.37 -3.71 2.92 | -0.06 -0.03 0.03 | 0.08 0.00 | -2.35 -2.40"]}, "curves_in_HSE06": {"columns": "x | Q in u½Å | the cell's energy in eV above its own minimum, of P_Si–v_Si(-2) | of P_Si–v_Si(-3). Brackets mark a point that the curve leaves out, as one charge's electrons are changing their state there or before it, and a dash one that wasn't obtained.", "points": ["-1.92 | -2.51 | 2.586 | 6.185", "-1.40 | -1.82 | 1.392 | 4.287", "-0.91 | -1.19 | 0.599 | 2.784", "-0.45 | -0.59 | 0.147 | 1.626", "0.00 | 0.00 | 0.000 | 0.774", "0.25 | 0.33 | 0.043 | 0.436", "0.50 | 0.65 | 0.167 | 0.193", "0.75 | 0.98 | 0.352 | 0.048", "1.00 | 1.30 | (0.528) | 0.000", "1.43 | 1.86 | (0.716) | 0.137", "1.89 | 2.47 | (1.185) | 0.592", "2.38 | 3.11 | (1.983) | 1.388", "2.92 | 3.80 | (3.170) | 2.585"]}, "host_crystal": {"primitive_cell_Å": ["0.0000 0.0000 -2.9061", "3.8027 -6.5865 0.0000", "-7.6055 0.0000 0.0000"], "supercell_matrix": [[0, 2, 1], [0, 1, -1], [-4, -1, 0]], "nearest_image_Å": 13.2, "means_over_directions_in_r²SCAN": {"optical_permittivity": 4.02, "static_permittivity": 7.75, "mean_longitudinal_optical_phonon_meV": 130}, "masses_of_one_band_and_valley_in_HSE06": {"electron": {"density_of_states": 0.71, "harmonic_mean": 0.47}, "hole": {"density_of_states": 1.0, "harmonic_mean": 0.96}}}, "notes_on_the_results": {"notes_with_values_in_HSE06_unless_they_name_another_method": ["This P_Si–v_Si(-2) lies 0.59 eV above the lowest that was found at that charge, and so is metastable. The level between the two charges' lowest states is at 2.76 eV from the valence band's edge.", "In P_Si–v_Si(-2), P has left its site.", "In P_Si–v_Si(-3), P has left its site.", "In HSE06 and r²SCAN the carrier changes its orbital on the defect between the minima. The curves keep to one orbital, so barriers beyond that change are less sure."]}, "run_times": ["HSE06 relaxation and search for lower electronic states in our DFT code, 4 runs (167 atoms): 16 to 32 s each on one H100.", "HSE06 in our DFT code: both charges' relaxations, the points of both curves, and the searches for lower electronic states (167 atoms): 148 s on one H100.", "HSE06 relaxation of the perfect supercell, and band edges in the primitive cell, in our DFT code (168 atoms): 27 s on one H200.", "HSE06 electron–phonon couplings with the band edges in our DFT code (167 atoms): 115 s on one H100.", "DD-r²SCAN in our DFT code: both charges' relaxations, the points of both curves, and the searches for lower electronic states (167 atoms): 255 s on one H100.", "DD-r²SCAN relaxation of the perfect supercell, and band edges in the primitive cell, in our DFT code (168 atoms): 17 s on one H200.", "HISS in our DFT code: both charges' relaxations, the points of both curves, and the searches for lower electronic states (167 atoms): 223 s on one H100.", "HISS relaxation of the perfect supercell, and band edges in the primitive cell, in our DFT code (168 atoms): 37 s on one H200.", "r²SCAN in our DFT code: both charges' relaxations, the points of both curves, and the searches for lower electronic states (167 atoms): 611 s on 32 vCPUs (AMD EPYC 9755).", "r²SCAN relaxation of the perfect supercell, and band edges in the primitive cell, in our DFT code (168 atoms): 12 s on 32 vCPUs (AMD EPYC)."]}